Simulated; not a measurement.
{"material": "amorphous Si₅₀La₂₅Zr₂₅ oxide", "nominal_atomic_percent": {"La": 8.7, "O": 65.22, "Si": 17.39, "Zr": 8.7}, "how_its_cells_were_made": "The learned potential PET-MAD-S 1.6 cooled 6 melts of about 100 atoms (starting temperature 3800 to 4100 K) at 83 to 91 K/ps, with its pressure corrected to DFT's, to 45% of their starting temperature, and then to 300 K in a few ps. VASP, in r²SCAN+rVV10 without spin, then relaxed each glass's atoms and volume at 0 K. Springs kept the hot anions from pairing. So fast a quench leaves more disorder than a real glass has, and the composition may really crystallise or unmix.", "cell": "Number 3 of 6. One cell's values scatter about the glass's.", "atoms_in_the_cell": {"La": 8, "O": 64, "Si": 17, "Zr": 9}, "structure": {"method": "A learned potential's quench, last relaxed in r²SCAN+rVV10 by our DFT code.", "cubic_cell_side_angstrom": 11.147, "positions_angstrom": {"La": [[3.37, 3.08, 9.97], [5.89, 5.7, 4.0], [0.46, 5.71, 3.02], [9.38, 5.68, 6.52], [3.16, 8.53, 2.71], [10.42, 9.49, 8.04], [2.9, 5.31, 6.76], [10.17, 2.83, 8.69]], "O": [[1.53, 9.71, 9.15], [2.05, 10.32, 3.96], [7.79, 1.78, 9.53], [10.53, 8.72, 2.67], [0.76, 6.62, 6.85], [6.81, 2.74, 0.76], [0.14, 3.93, 10.84], [4.46, 9.79, 9.29], [6.99, 10.5, 8.78], [5.79, 3.97, 7.16], [2.3, 6.63, 1.7], [4.3, 7.07, 11.11], [3.0, 2.83, 5.71], [6.77, 1.42, 7.15], [0.72, 0.95, 8.61], [2.62, 0.05, 6.54], [3.75, 9.05, 5.27], [2.83, 0.75, 10.22], [9.87, 1.82, 0.32], [8.1, 7.27, 10.7], [5.89, 9.48, 0.52], [10.39, 7.21, 4.85], [0.42, 0.99, 5.11], [2.12, 3.35, 8.14], [10.65, 8.03, 10.08], [10.15, 5.2, 8.75], [4.29, 5.31, 8.71], [8.83, 4.23, 0.49], [4.84, 6.73, 5.92], [3.69, 4.89, 4.39], [9.23, 0.41, 7.93], [9.35, 10.3, 0.5], [2.03, 6.46, 10.22], [4.28, 0.2, 2.02], [7.75, 6.77, 4.89], [1.51, 3.55, 3.73], [6.27, 8.02, 9.23], [10.77, 0.45, 2.43], [7.13, 5.75, 8.61], [10.21, 4.61, 4.65], [2.98, 9.36, 0.32], [5.25, 7.52, 2.66], [8.87, 1.87, 4.15], [10.6, 3.49, 2.3], [6.39, 1.33, 3.2], [4.39, 0.31, 4.62], [3.36, 7.86, 7.69], [9.25, 9.9, 4.8], [8.72, 7.78, 8.03], [6.68, 3.11, 5.06], [0.54, 0.02, 11.11], [1.78, 7.26, 4.45], [7.56, 3.8, 2.89], [11.09, 2.97, 6.53], [0.48, 9.18, 5.98], [8.0, 7.98, 2.06], [10.54, 6.41, 0.99], [5.95, 3.69, 9.73], [3.33, 4.53, 0.5], [6.53, 5.46, 1.27], [4.02, 2.54, 3.22], [5.62, 9.14, 6.98], [5.3, 1.31, 10.36], [8.39, 3.51, 7.13]], "Si": [[3.07, 6.08, 0.38], [7.71, 0.69, 8.27], [10.21, 3.36, 0.77], [10.38, 0.34, 0.86], [6.52, 2.32, 10.4], [1.45, 0.08, 9.79], [7.68, 7.21, 9.13], [5.79, 4.82, 8.56], [3.13, 10.58, 5.17], [7.42, 4.14, 1.3], [7.43, 2.42, 3.78], [3.06, 3.42, 4.19], [4.41, 8.16, 6.47], [6.97, 2.96, 6.65], [0.69, 7.62, 5.57], [4.77, 1.1, 3.26], [5.84, 9.41, 8.55]], "Zr": [[4.45, 10.77, 0.12], [1.6, 1.82, 6.79], [11.1, 6.06, 10.24], [11.07, 10.48, 4.09], [9.64, 8.3, 0.8], [8.82, 8.2, 3.95], [6.24, 7.58, 0.9], [2.97, 8.35, 9.67], [10.7, 2.75, 4.33]]}}, "density": {"method": "The volume that VASP's r²SCAN+rVV10 gave after the learned potential's quench.", "known_error": "It was 4% from the measured density (root mean square) in 45 oxide glasses and dense films.", "g_per_cm3": 4.12}, "thermal_conductivity": {"method": "Calculated by the harmonic theory of Allen and Feldman, in r²SCAN+rVV10 without spin, by our plane-wave PAW DFT code. That relaxed the cell's atoms again at its volume, to 0.003 eV/Å, and found its force constants by perturbation theory, at 500 eV and Γ. They were interpolated to 4×4×4 wavevectors, with the long-ranged forces of the Born charges. A mode's diffusivity sums its couplings to the others by the heat flux, and we gave that sum's delta function a Gaussian's standard deviation of 1.3 meV, which is four spacings of the lower half of the modes. The modes have Bose–Einstein statistics, and the structure is frozen at every temperature. Anharmonicity, the long free paths of sound waves, any electrons' heat and a film's interfaces are left out.", "known_error": "It usually reads low, and it failed its check on films. For about 55 bulk oxide glasses at room temperature, it gave a median 0.8 of the measured value, and 0.65 to 1.1 for eight in ten. About a quarter of those were measured as diffusivities, which we multiplied by our own heat capacities. For 19 oxide and nitride films the median was 0.8 too, but that range was 0.5 to 1.6, and it predicted the changes between one laboratory's films no better than assuming none. In–Zn and In–Ga–Zn oxides read 0.45 to 0.75, and no oxide of Hf or Zr could be checked. Other temperatures are nearly unchecked, and the cold values can be much lower still, as Si₃N₄'s was at 100 K.", "at_300_k_w_per_m_k": 0.71, "along_x_y_and_z_at_300_k_w_per_m_k": [0.612, 0.801, 0.716], "by_temperature_w_per_m_k": {"100 K": 0.364, "150 K": 0.496, "200 K": 0.59, "250 K": 0.659, "300 K": 0.71, "400 K": 0.777, "500 K": 0.818, "600 K": 0.844}}, "dielectric_response": {"method": "Perturbation theory in r²SCAN+rVV10 by our DFT code, on a shifted 2×2×2 mesh, with the ions' part from the harmonic modes at Γ. One soft mode can dominate that part in a cell.", "known_error": "These weren't themselves checked against measurements. In 356 oxide cells both constants were a median 2% above those of a method in VASP, whose static constant erred by about 25% against measured oxides. That one was 1.6 to 1.8 times too high for five of nine films with much La or Zr, and only 0.4 to 0.6 of the four highest measured constants, those of Nb₂O₅, SrTa₂O₆, LaLuO₃ and a bismuth borate.", "electronic_dielectric_constant": 3.23, "static_dielectric_constant": 12.2, "mean_born_charges_e": {"La": 4.08, "O": -2.07, "Si": 3.37, "Zr": 4.77}}, "run_times": ["r²SCAN+rVV10 relaxation, perturbation theory with a field and Allen–Feldman sums in our DFT code (98 atoms): 503 s on 16 vCPUs (AMD EPYC)."]}